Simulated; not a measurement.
{"formula": "ZrMo2Mn9", "space_group": "Cm", "property": "plasma frequency and Fermi velocity", "method": {"name": "r²SCAN", "program": "The DFT code and BoltzTraP2 26.3.1", "known_error": "In our tests on 28 metals, its plasma frequencies missed the measured ones by 13% in the median and were mostly too high, most of all in the magnets Fe and FeSn, at 1.7 and 2.6 times the measured."}, "notes": ["BoltzTraP2 interpolated the bands from 372 irreducible k-points. The sums over the Fermi surface are at 300 K, without spin–orbit coupling. The plasma frequency is Drude's, unscreened. All electrons are taken to have one mean free path λ, which isn't calculated. Correlations that make electrons heavier are left out.", "These are the figures of the magnetic order that is given, and can change much with that order.", "The remaining notes are on the crystal's structure and ground state.", "A non-collinear magnetic order, of which none was calculated, may be lower.", "r²SCAN can give a metal moments that are too large, or that the real one lacks, and can choose the wrong order.", "r²SCAN's large moments on Mn made several metals' volumes over 5% too large in our tests."], "caution": "The crystal's structure or ground state is in some doubt; see the notes after the results.", "structure": {"cell": {"a": 8.4, "b": 5.039, "c": 8.545, "beta": 109.9}, "sites": [["Zr", "2a", 0, 0, 0], ["Mo", "2a", 0.1254, 0, 0.4394], ["Mo", "2a", 0.8316, 0, 0.561], ["Mn", "2a", 0.3372, 0, 0.004], ["Mn", "2a", 0.3751, 0, 0.7351], ["Mn", "2a", 0.4782, 0, 0.5011], ["Mn", "2a", 0.5679, 0, 0.2656], ["Mn", "2a", 0.6617, 0, 0.9984], ["Mn", "4b", 0.1314, 0.2462, 0.7399], ["Mn", "4b", 0.3107, 0.2521, 0.2624]], "relaxed_in": "r²SCAN", "starting_structure": "a calculated one from the Alexandria database"}, "values": {"plasma_frequency_eV": 1.68, "rms_fermi_velocity_1e5_m_per_s": 1.56, "resistivity_times_mean_free_path_1e-16_ohm_m2": 29.5, "lowest_plasma_frequency_eV": 1.31, "highest_plasma_frequency_eV": 1.94, "resistivity_times_mean_free_path_along_best_axis_1e-16_ohm_m2": 22.4, "resistivity_times_mean_free_path_along_worst_axis_1e-16_ohm_m2": 43.9, "spin_polarisation_of_current_percent": -19}, "ground_state": {"method": "r²SCAN", "program": "dft", "energy_above_hull_meV_per_atom": 157, "magnetic_order": "ferrimagnetic", "kind_of_order_is_decided_in_this_method": false}, "notes_on_the_results": {"notes": ["The plasma frequency is 1.94 eV along b, 1.74 at 3° from a and 1.31 at 3° from the normal to the ab plane, with a root mean square of 1.68.", "The resistivity times λ is 22.4 × 10⁻¹⁶ Ω m² along b, 29.1 along a and 43.9 normal to the ab plane, with a harmonic mean of 29.5.", "The mean plasma frequency is 1.07 eV for the majority spin and 1.30 eV for the minority spin, which add in squares. In these sums the two spins have 0.33 and 0.30 states per eV and atom, with root-mean-square velocities of 1.38 and 1.73 × 10⁵ m/s. With one relaxation time, the current's spin polarisation is 19%, in favour of the minority spin.", "The remaining notes are on the crystal's structure and ground state.", "The crystal's relaxation began in space group R-3m with 12 atoms in the primitive cell, and didn't keep that symmetry.", "The magnetic order is undecided, since the lowest states are too close to rank with confidence.", "Against the structure on which the magnetic orders were first compared, the lowest one's relaxation strains the crystal by up to 2.2% and shifts atoms by up to 0.19 Å."]}, "run_times": {"this_property": ["r²SCAN single point with band energies, 3 runs (12 atoms, 500 k-points, spin-polarised): from 52 s (bands at 141 k-points) to 92 s (bands at 320 k-points) on 16 vCPUs (AMD EPYC), summing to 3.9 min.", "BoltzTraP2, band interpolation and Boltzmann transport, 2 runs (12 atoms, 17 bands): 8 s (141 irreducible k-points) and 9 s (372 irreducible k-points) on 4 vCPUs (AMD EPYC).", "Together these used 64 vCPU-minutes."]}}